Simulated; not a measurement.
{"formula": "NaDyO2", "space_group": "I4_1/amd", "property": "band gap", "method": {"name": "HSE06, without phonons or spin–orbit coupling", "program": "our DFT code", "known_error": "In our tests on crystals other than halides to which it gave 4 to 6 eV, HSE06 missed 14 measured band gaps by 0.4 eV on average, nearly always too narrow, and 28 edges of absorption by as much, either way."}, "notes": ["Real 4f levels can lie within the gap, and absorb light below it.", "Coordinates of k are in the reciprocal axes of the conventional cell.", "The remaining notes are on the crystal's structure and ground state.", "Dy is calculated as trivalent, with its 4f electrons held in the core, so their moment and levels are left out. Its PAW file is pslibrary's, regenerated with an added f projector that was set by agreement with VASP."], "structure": {"origin_choice": 2, "cell": {"a": 4.588, "c": 10.255}, "sites": [["Na", "4a", 0, 0.75, 0.125], ["Dy", "4b", 0, 0.25, 0.375], ["O", "8e", 0, 0.25, 0.1527]], "relaxed_in": "r²SCAN", "starting_structure": "a calculated one from the Materials Project"}, "values": {"band_gap_eV": 5.74, "gap_type": "direct", "valence_top_at": "Γ", "conduction_bottom_at": "Γ", "least_direct_gap_eV": 5.74}, "ground_state": {"method": "r²SCAN", "program": "our DFT code", "energy_above_hull_meV_per_atom": 0, "band_gap_eV": 4.84, "magnetic_order_without_4f_moments": "none"}, "notes_on_the_results": {"notes": ["The valence bands are as high at a point near k = (0, 0, 0.5), to within 0.01 eV."]}, "run_times": {"this_property": ["Our DFT code, HSE06 single point with band energies (8 atoms, 75 k-points, bands at 6 k-points): 51 s on 16 vCPUs (Intel Xeon)."]}}